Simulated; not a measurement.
{"formula": "BaHgIn3", "space_group": "I4mm", "property": "plasma frequency and Fermi velocity", "method": {"name": "r²SCAN", "program": "The DFT code and BoltzTraP2 26.3.1", "known_error": "In our tests on 28 metals, its plasma frequencies missed the measured ones by 13% in the median and were mostly too high, most of all in the magnets Fe and FeSn, at 1.7 and 2.6 times the measured."}, "notes": ["BoltzTraP2 interpolated the bands from 851 irreducible k-points. The sums over the Fermi surface are at 300 K, without spin–orbit coupling. The plasma frequency is Drude's, unscreened. All electrons are taken to have one mean free path λ, which isn't calculated. Correlations that make electrons heavier are left out."], "values": {"plasma_frequency_eV": 5.03, "rms_fermi_velocity_1e5_m_per_s": 8.77, "resistivity_times_mean_free_path_1e-16_ohm_m2": 17.8, "lowest_plasma_frequency_eV": 3.95, "highest_plasma_frequency_eV": 5.49, "resistivity_times_mean_free_path_along_best_axis_1e-16_ohm_m2": 15.0, "resistivity_times_mean_free_path_along_worst_axis_1e-16_ohm_m2": 28.3}, "structure": {"cell": {"a": 4.895, "c": 12.289}, "sites": [["Ba", "2a", 0, 0, 0], ["Hg", "2a", 0, 0, 0.3889], ["In", "2a", 0, 0, 0.6174], ["In", "4b", 0, 0.5, 0.2558]], "relaxed_in": "r²SCAN", "starting_structure": "a calculated one, made by putting other elements into a structure from the Materials Project or the Crystallography Open Database and relaxing it with the learned potential PET-OMat"}, "ground_state": {"method": "r²SCAN", "program": "dft", "energy_above_hull_meV_per_atom": 0, "magnetic_order": "none"}, "notes_on_the_results": {"notes": ["The plasma frequency is 5.49 eV in the ab plane and 3.95 along c, with a root mean square of 5.03. On their own k-mesh, these sums have 0.37 states per eV and atom at the Fermi level.", "The resistivity times λ is 15.0 × 10⁻¹⁶ Ω m² in the ab plane and 28.3 along c, with a harmonic mean of 17.8."]}, "run_times": {"this_property": ["r²SCAN single point with band energies, 2 runs (5 atoms, 288 k-points): 19 s (bands at 60 k-points) and 32 s (bands at 153 k-points) on 4 vCPUs (Intel Xeon).", "r²SCAN single point with band energies, 5 runs (5 atoms, 288 k-points): from 14 s (bands at 338 k-points) to 27 s (bands at 320 k-points) on 16 vCPUs (Intel Xeon), summing to 96 s.", "BoltzTraP2, band interpolation and Boltzmann transport, 4 runs (5 atoms, 4 bands): from 7 s (60 irreducible k-points) to 11 s (851 irreducible k-points) on 4 vCPUs (AMD EPYC), summing to 36 s.", "Together these used 31 vCPU-minutes."]}}